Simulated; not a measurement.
{"formula": "BaFe2Se3", "space_group": "Cmcm", "property": "relaxed structure and ground state", "method": {"name": "LDA", "program": "dft", "in_general": "The crystal is relaxed with density functional theory in a plane-wave PAW code, using LDA, the local density approximation, with spin. DFT starts from a learned potential's guess (PET-MAD or PET-OMat) where that lies near the starting structure, and from the starting structure too where the guess goes far. A few collinear magnetic orders are tried wherever a moment survives, and the relaxation keeps the starting symmetry unless such an order lowers it. All this is at 0 K, for perfectly ordered crystals, without zero-point energy, spin–orbit coupling, a Hubbard U or long-range dispersion forces.", "caveats": ["The ground state's runs didn't search the filling of the open d or f shell, so a state of lower energy, perhaps with a gap, may have been missed.", "Its PAW files were made for PBE, and in tests two programs' LDA formation energies typically differed by 0.01 eV per atom, and by 0.02 in oxides."]}, "values": {"volume_Å3_per_atom": 20.73, "density_g_per_cm3": 6.49, "formation_energy_eV_per_atom": -0.84, "band_gap_eV": 0.0, "magnetic_order": "antiferromagnetic", "net_spin_moment_μB_per_formula_unit": 0.0, "largest_atomic_spin_moment_μB": 1.08}, "structure": {"cell": {"a": 8.857, "b": 10.692, "c": 5.253}, "sites": [["Ba", "4c", 0, 0.1778, 0.25], ["Fe", "8e", 0.355, 0, 0], ["Se", "4c", 0, 0.6228, 0.25], ["Se", "8g", 0.2053, 0.8824, 0.25]], "relaxed_in": "LDA", "starting_structure": "a measured one from the Crystallography Open Database", "before_relaxation": {"space_group": "Pnma", "cell": {"a": 12, "b": 5.471, "c": 9.216}, "sites": [["Ba", "4c", 0.1841, 0.25, 0.0106], ["Fe", "8d", 0.0053, 0.0007, 0.3546], ["Se", "4c", 0.1273, 0.25, 0.5071], ["Se", "4c", 0.3569, 0.25, 0.7305], ["Se", "4c", 0.3981, 0.25, 0.3174]]}}, "measured": ["The calculation began from the structure of COD 1504313 (Caron et al., Physical Review B, 2011, doi:10.1103/PhysRevB.84.180409)."], "notes_on_the_results": {"notes": ["Relaxed BaFe₂Se₃: space group Cmcm, 12 atoms in the primitive cell, 20.73 Å³ per atom, 6.49 g/cm³", "The crystal began in space group Pnma with 24 atoms in the primitive cell, and ended within 0.03 Å of this higher symmetry.", "Neighbours: Ba has 10 Se at 3.26 to 3.64 Å. Fe has 4 Se (2 at 2.25 and 2 at 2.26 Å) and 3 Fe (1 at 2.57 and 2 at 2.63 Å) [FeSe₄ tetrahedron]. Se1 has 4 Fe at 2.26 Å and 2 Ba at 3.38 Å. Se2 has 2 Fe at 2.25 Å (71° apart) and 4 Ba (2 at 3.26, 1 at 3.41 and 1 at 3.64 Å). The shortest Ba–Fe distance is 3.90 Å.", "Formation energy: −0.840 eV per atom, from bcc Ba (space group Im-3m), hcp Fe (space group P6_3/mmc; LDA puts this form 160 meV per atom lower than bcc Fe) and trigonal Se (space group P3_121).", "Magnetism: antiferromagnetic, with no net moment. Spins are parallel out to 2.57 Å, and opposed in all of the Fe–Fe pairs at 2.63 Å and in all at 3.67 Å. The spins form alternating (011) layers, 2.4 Å apart. The moments within atomic spheres, whose radii are about 0.4 of each atom's shortest bond and so grow with it, are Fe ±1.08 μB.", "This is the lowest state found from 56 collinear starts. On the structure relaxed from parallel spins, rougher runs with fewer k-points give the states these energies in meV per Fe, by the share of Fe–Fe pairs that are opposed: this order (none at 2.54 Å, all at 2.63 Å, all at 5.64 Å and none at 6.27 Å), −7.4; none at 2.54 Å, all at 2.63 Å, half at 5.64 Å and none at 6.27 Å (0.8 μB on Fe), −4.0; none at 2.54 Å, all at 2.63 Å, half at 5.64 Å and all at 6.27 Å, −2.0; none at 2.54 Å, all at 2.63 Å, none at 5.64 Å and none at 6.27 Å (0.4 to 0.8 μB on Fe), −1.3; all at 2.54 Å, all at 2.63 Å, half at 5.64 Å and all at 6.27 Å (0.4 μB on Fe), −0.3; no moments, 0. With each relaxed and with the full k-points, this state lies 10.3 meV per Fe below the state without moments. The list leaves out further states, from −1.1 up.", "Band gap (LDA): none, so it is a metal. The density of states at the Fermi level, averaged over about 0.1 eV, is 0.61 per eV per atom."]}, "run_times": {"this_calculation": ["LDA single point, 4 runs (24 atoms): from 20 s to 95 s (both of those: 24 k-points, spin-polarised) on 4 vCPUs, summing to 2.8 min.", "LDA single point, 34 runs (spin-polarised): from 13 s (24 atoms, 60 k-points, light settings) to 3.5 min (48 atoms, 32 k-points, light settings) on 16 vCPUs, summing to 25 min.", "LDA relaxation, 14 runs: from 14 s (24 atoms, 90 k-points, 5 steps) to 4.1 min (24 atoms, 90 k-points, spin-polarised, 8 steps) on 16 vCPUs, summing to 21 min.", "LDA single point, 12 runs (24 atoms, 72 k-points, spin-polarised, light settings): 86 s to 8.6 min each on 16 vCPUs, summing to 49 min.", "LDA single point, 10 runs (24 atoms, 72 k-points, spin-polarised, light settings): 4.5 to 8.5 min each on 32 vCPUs, summing to 60 min.", "LDA single point, with its SCF unconverged, 2 runs (24 atoms, 72 k-points, spin-polarised, light settings): 7.6 to 17 min each on 16 vCPUs.", "LDA single point with band energies (24 atoms, 180 k-points, bands at 114 k-points, spin-polarised): 74 s on 16 vCPUs (AMD EPYC).", "Together these used 64 vCPU-hours."]}}